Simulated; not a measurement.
{"step": "CuI* + Al* → AlI* + Cu*", "face": "θ-CuAl₂(001)", "about": "Part of a network of reactions for the thermal atomic layer deposition of CuAl2 on itself. The slab was cut from the crystal at rev-vdW-DF2's lattice (a = 6.044, c = 4.870 Å), and is 7.1 Å thick, with its lowest 55% of atoms held and Al outermost. In rev-vdW-DF2 it had the lowest surface energy of 29 endings of 9 low-index faces that aren't polar, each in its smallest cell, at chemical potentials midway between those of the film's equilibria with its two neighbouring solids. In rev-vdW-DF2's tests of this slab with Cl, CO and an adatom, a finer k-mesh than the energies' moved an energy of adsorption by up to 0.07 eV (5.8%), a wider cell (where the site was the same) by 0.02 eV (1.8%), and more held layers by 0.10 eV (8.0%), where the percentages are of those energies' mean size. The film is taken to be this form of the crystal, though it may grow in another, or be amorphous.", "method": "Plane-wave PAW DFT in our DFT code. rev-vdW-DF2 made the structures and vibrations, from starts that learned potentials proposed, and r²SCAN+rVV10, optB88-vdW and RPBE are single points on those structures. optB88-vdW is close kin to rev-vdW-DF2, so their agreement shows little, and RPBE has no dispersion, so it binds large fragments too weakly. A star marks what is adsorbed. Each fragment is alone in its cell on a clean face, where a film that grows is crowded and rough. Energies are electronic, with no zero-point energy unless they say so. The slab is Al64Cu24, with its lowest 48 atoms held, in a cell of 1.46 nm² by 25 Å, with a dipole correction. Its k-mesh is 3×3 for structures and 3×3 for energies, which are extrapolated from a Gaussian smearing of 0.2 eV. Each energy had a search for lower electronic states. rev-vdW-DF2's also tested for a magnet, and the other methods have spin only where it found one. Wavenumbers are with the slab held still, so by the reduced mass the stretch of a bond to one of its atoms is too low, by up to about half where that atom is much the lighter. Reactants and products are each at their lowest found, and apart, from runs that aren't among those timed here. For a metal complex that any cycle doses, a whole silane, H2, O2, O3 and N2O, that is only among the forms in which it lands from the gas. Atoms count as bonded within 1.22 times the sum of their covalent radii plus 0.1 Å, and hollows of different stacking aren't told apart.", "search": "The learned potential PET-MAD began 18 scans and 40 guesses with the bonds half made, and refined the lowest, which it also tried at 24 other places. Another learned potential climbed from 32 copies of the lowest tops. DFT tried 4 of the lowest paths, and a lower one may exist. Moves between sites and conformers are taken to be faster than the step. One calculator jumped between all these structures, which is the likely cause of any warning on its trajectory's energy.", "known_errors": ["Against 15 barriers of small molecules on Ru, Rh, Ir and NiAl, derived from measurements (three are those of functionals that match molecular beams, one of them RPBE), the mean absolute error was 0.41 eV (46% of the mean size) in rev-vdW-DF2, 0.50 (55%) in r²SCAN+rVV10, 0.35 (39%) in optB88-vdW and 0.16 (18%) in RPBE. On average rev-vdW-DF2 put the 7 from the gas 0.56 eV (77%) too low, the 5 splittings on the surface 0.29 eV (31%) too low and the 3 recombinations 0.28 eV (22%) too high. In rev-vdW-DF2, 29 differences between them of over 0.2 eV (0.87 on average) were 58% off, and 86% had the right sign. So rev-vdW-DF2 missed our pass mark (0.2 eV and 25%, with differences under 50% off and 85% right in sign). RPBE met it. Trends between faces are barely tested. No measured case had a halogen, a precursor or a large ligand, or was on Mo or a silicide.", "In all 26 whole reactions that were checked against tabulated enthalpies (of metal halides, carbonyls and RuO₄), all four methods put the way from the gaseous precursor to the film too far uphill, by a mean 1.6 to 1.9 eV a molecule (47% to 57% of the mean size). Their spread doesn't show this error, and how it's shared among the steps is unknown.", "A random 162 steps were searched again on PET-MAD alone, about three times as hard and from another seed. In rev-vdW-DF2 its top was over 0.1 eV lower (about 14% of a typical barrier) in 24, and that much higher in 11. Only 10 of the lower ones were converged saddles that lead to the products, and those were at most 0.5 eV lower.", "As a test of the program alone, VASP made r²SCAN+rVV10 single points on the same structures for 1099 steps of smaller fragments without spin. Its barriers differed from our DFT code's by a mean 0.004 eV (0.6% of their mean size), and by at most 0.03."], "outcome": "The top is a saddle that was converged on DFT's forces, with a negative curvature along its mode. DFT relaxations from its two sides gave the structures before and after it. Those could stop at 0.05 eV/Å, so either may be a shelf and no true minimum. It's the highest point of a path of several stages, not all of which DFT followed.", "top_above_the_reactants_eV": {"rev-vdW-DF2": 0.3, "r²SCAN+rVV10": 0.28, "optB88-vdW": 0.28, "RPBE": 0.2, "range": "0.10 eV, 38% of their mean size (0.02 eV without RPBE)"}, "reaction_energy_eV": {"rev-vdW-DF2": 0.44, "r²SCAN+rVV10": 0.37, "optB88-vdW": 0.41, "RPBE": 0.55, "range": "0.18 eV, 41% of their mean size (0.07 eV without RPBE)", "signs": "agree"}, "rates": {"about": "By transition-state theory, at kT/h over the highest in free energy of the top and the two sides, with no tunnelling, diffusion or count of equivalent paths. Where two fragments meet, a constant is per site, and is to be multiplied by both coverages. The adsorbate's atoms vibrate harmonically on a rigid slab, with imaginary modes and those under 50 cm⁻¹ raised to that, which understates the entropy of what is loosely bound.", "°C": [200, 300, 400], "forward": {"rev-vdW-DF2_zero_point_change_to_the_top_eV": 0.0, "rev-vdW-DF2_prefactor_over_the_top_at_300_°C_per_s": "1.6e+12", "log10_rate_constant_per_s": {"rev-vdW-DF2": [8.2, 9.1, 9.7], "r²SCAN+rVV10": [8.9, 9.7, 10.1], "optB88-vdW": [8.5, 9.4, 10.0], "RPBE": [7.1, 8.2, 8.9], "range": [1.8, 1.5, 1.2], "range_without_RPBE": [0.7, 0.6, 0.4]}}, "backward": {"rev-vdW-DF2_zero_point_change_to_the_top_eV": -0.01, "rev-vdW-DF2_prefactor_over_the_top_at_300_°C_per_s": "2.0e+12", "log10_rate_constant_per_s": {"rev-vdW-DF2": [13.0, 13.1, 13.1], "r²SCAN+rVV10": [13.0, 13.1, 13.0], "optB88-vdW": [13.0, 13.1, 13.1], "RPBE": [13.0, 13.1, 13.1], "range": [0.0, 0.0, 0.1], "range_without_RPBE": [0.0, 0.0, 0.1]}}}, "in_rev-vdW-DF2": {"apart": {"CuI*": "Cu to 4 Al and 1 Cu; I to 1 Al", "Al*": "Al to 4 Al and 1 Cu", "AlI*": "Al to 4 Al and 1 Cu; I to 1 Al", "Cu*": "Cu to 4 Al and 2 Cu"}, "along_the_path": {"before": {"eV_against_the_top_on_the_structures_mesh": -0.46, "parting_Cu1–I2_Å": 2.56, "forming_I2–Al3_Å": 4.89, "bonded": "Cu to 3 Al; I to 1 Al; Al to 4 Al and 1 Cu"}, "top": {"eV_against_the_top_on_the_structures_mesh": 0.0, "parting_Cu1–I2_Å": 2.5, "forming_I2–Al3_Å": 3.18, "bonded": "Cu to 3 Al; Al to 4 Al and 1 Cu"}, "after": {"eV_against_the_top_on_the_structures_mesh": -0.02, "parting_Cu1–I2_Å": 2.57, "forming_I2–Al3_Å": 2.85, "bonded": "Cu to 3 Al; Al to 4 Al and 1 Cu"}}, "at_the_top": {"bonds_to_the_slab_Å": {"Cu1–Al(s)": [2.4, 2.42, 2.61], "Al3–Al(s)": [2.65, 2.71, 2.8, 2.81], "Al3–Cu(s)": [2.8]}, "own_bonds_Å": {"Cu1–I2": 2.5, "Cu1–Al3": 2.5, "I2–Al3": 3.18}, "bader_charge_e": -1.05, "bader_charges_e": {"Cu1": -1.01, "I2": -0.42, "Al3": 0.39}, "work_function_eV": {"clean": 4.06, "with_it": 4.66}, "d_band_centre_of_the_bonded_atoms_when_clean_eV": -3.8, "largest_move_of_a_slab_atom_Å": 0.35, "wavenumbers_cm-1": "19i 17 77 92 118 163 180 221 255", "structure_Å": "Cu1 0.00 0.00 1.80; I2 -0.77 -0.93 3.99; Al3 -2.42 0.61 1.75; Al(s) 1.67 -0.35 0.07; Al(s) -1.40 -1.45 0.14; Al(s) -0.41 1.68 0.14; Cu(s) -2.38 0.60 -1.06; Al(s) -4.33 -0.50 0.27; Al(s) -3.36 2.62 0.20"}}, "notes": ["In rev-vdW-DF2, r²SCAN+rVV10, optB88-vdW, RPBE the top lies below the reactants or the products, so the barrier is only the rise to the higher of those."], "doubts": ["Some of these results are doubtful; see the notes after them."], "notes_on_the_results": {"doubts": ["Cu* moves distant atoms of the slab by up to 0.63 Å, so its energy may include a change of the face itself.", "The minimum just before the top, with the reactants side by side, lies 0.18 eV below them apart, so the barrier from there is that much higher."]}, "run_times": ["a search for a fragment's poses with the learned potential PET-MAD (90 atoms): 258 s on 16 vCPUs (AMD EPYC).", "a search for a step's saddles with the learned potential PET-MAD (91 atoms): 1,342 s on 16 vCPUs (AMD EPYC).", "rev-vdW-DF2 search for a saddle and its ends in our DFT code, with the learned potential PET-MAD choosing the steps, 2 runs (91 atoms): 678 to 1,569 s each on 16 vCPUs (AMD EPYC).", "rev-vdW-DF2 relaxation of a slab in our DFT code (88 atoms): 45 s on 16 vCPUs (AMD EPYC).", "rev-vdW-DF2 single point on a slab in our DFT code, with a search for lower electronic states, 3 runs (88 to 91 atoms): 29 to 278 s each on 16 vCPUs (AMD EPYC).", "r²SCAN+rVV10 single point on a slab in our DFT code, with a search for lower electronic states, 2 runs (88 to 91 atoms): 112 to 185 s each on 16 vCPUs (AMD EPYC).", "optB88-vdW single point on a slab in our DFT code, with a search for lower electronic states, 2 runs (88 to 91 atoms): 32 to 42 s each on 16 vCPUs (AMD EPYC).", "RPBE single point on a slab in our DFT code, with a search for lower electronic states, 2 runs (88 to 91 atoms): 34 to 38 s each on 16 vCPUs (AMD EPYC).", "searches for saddles and their ends with a learned potential, and not DFT (91 atoms): 27 s on one shared H100.", "rev-vdW-DF2 force constants of an adsorbate by finite differences in our DFT code (91 atoms): 443 s on 16 vCPUs (AMD EPYC)."]}